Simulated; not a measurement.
{"film": "amorphous In–Ga–Mg oxide (In:Ga:Mg = 1:1:1)", "defect": "an oxygen vacancy", "series": "Oxygen vacancies in amorphous In–Ga–Mg oxide (In:Ga:Mg = 1:1:1), from site to site", "method": "Plane-wave PAW DFT in our DFT code, at the one k-point (¼, ¼, ¼) and at the film's own fixed lattice. r²SCAN found the structures, with the middle of a smooth cutoff at 330 eV in the searches and then at 540 eV. HSE06, DD-PBE0 and HISS are single points at those structures, at 510 eV. DD-PBE0 has 1/ε∞ = 0.3 of exact exchange, by the film's calculated ε∞, and HISS is a double range-separated hybrid. An even number of electrons was relaxed without spin, and then tested for a lower magnetic state in r²SCAN, but in the hybrids only at saddles with a narrow gap. \"HSE06, relaxed\" is no single point, but has each structure converged again in HSE06. At each charge DFT relaxed starting structures about the site, and for a full shell that stayed there a learned potential proposed more. The lowest form at the site was taken, which needn't be the lowest in the cell. Where hops were searched, it then settled, step by step, into any lower minimum that it reaches with its electrons kept, either over less than 0.2 eV or, if that minimum is no hop away, by a way no higher than its lowest hop. Values are for the settled form unless they say otherwise. A vacancy lies at that O site of the perfect film which is left over when all O are matched to those by the least movement, so it can move while trapped electrons stay on some of the same metals. An ionised one often settles at another site, and its main level then includes that move. Annealing, which wasn't done, would let an ionised one find lower sites and the glass close up further about it, and so raise its levels. Where no other start held two electrons, some moved metals or an O by 1 to 3 Å to make room for them, and how fast such a form arises is unknown. A formation energy has the Fermi level at the conduction edge, counts O from ½O₂ and H from ½H₂ at rest, and has Kumagai and Oba's correction for a charge's images. A level (q/q′) is the Fermi level at which those charges tie. Levels are counted from the same method's conduction edge in the perfect cell, with its atoms at rest, so a negative one is in the gap and a positive one in the band. That edge is at Γ, from a 2×2×2 mesh. Electrons that spread over more than a quarter of the atoms are the band's, and give no value. Atoms' shares and charges, lengths and harmonic wavenumbers are r²SCAN's. A free energy adds the ideal gas and three modes for each atom that comes or goes, and no other change in the film's vibrations or edges. To see whether the glass itself had relaxed, each full shell's form was undone, with any missing O put back in the best of up to 25 holes. A form one hop away wasn't, and may include such a gain. It's the end of one of the lowest few hops, and others may end lower. A metal counts as bonded to O and to H within 2.65 and 2.45 Å for In, 2.35 and 2.2 Å for Ga and 2.65 and 2.45 Å for Mg. A bond to O is broken or made if it passes that by 0.15 Å on both sides. Coordinates are in Å from the O, the vacant site, the H or the middle of two H.", "film's_making": "The film is modelled by 6 cubic and periodic cells of 154 atoms, with no surface and no hydrogen of their own. They're fully oxidised (In at +3, Ga at +3, Mg at +2), so no cation dopes them, and they have no carriers. A learned potential cooled each from a melt, at 30 K/ps from 1,900 to 700 K, at no pressure. Its cations began mixed at random, and cells so small can't show whether they would separate. r²SCAN relaxed the cells to zero pressure, though a cube keeps a shear stress, mostly of 1 to 2 GPa, and aged them: it put a vacancy (neutral, and +2) or a proton at each O, or a hydride beside each metal atom, relaxed, undid that and relaxed again, and kept forms that were over 0.04 eV lower with no O–O or metal–metal bond. A wider search can still find lower ones. A sputtered or ALD film isn't made so, and its structure may differ.", "known_errors": "A random sample of defects was repeated, across some tens of amorphous oxides of In or Sn with various other cations. At the same structures, 34 r²SCAN levels differed in VASP by 0.03 eV, and 70 formation energies by 0.05 (root mean squares; 2 and 4% of the gap). From each method's conduction edge, 136 levels lay on average 0.53 eV higher in r²SCAN than in the RPA with G₀W₀'s edge, and 0.38 higher in HSE06 (20 and 14% of G₀W₀'s gap). DD-PBE0's and HISS's differed from the RPA's by 2 and 4% of it (root mean squares), though their gaps are 19 and 23% wider. None of those was a one-electron level, or that of a hydroxyl's own search. The following tests are of the same methods in amorphous In–Ga–Zn oxides, and not in this film. At 34 sites r²SCAN's search was repeated with twice the effort and another seed. Of their 60 forms, 49 kept their energy within 0.05 eV. Seven came out lower, by up to 0.4 eV (about 30% of r²SCAN's gap), and four higher, by up to 0.75. Forms in five compositions were relaxed again in cells eight times as large, in r²SCAN at the lower cutoff and with no new search. Some bare vacancies then gave their electrons to the band, and fell by 0.4 to 1.5 eV (30% of r²SCAN's gap or more), so the small cell can hold forms that a film wouldn't. They were all three neutral ones whose filled level lay within 0.3 eV of the conduction edge, three of 13 from there to 0.7, and seven of nine at +1 within 0.6, but none of 13 deeper forms. With electrons kept at the defect, 39 levels moved by 0.05 eV (root mean square; 4% of that gap), and 81 formation energies by 0.06, but 20 others, in which more than five atoms move over 0.5 Å, by 0.18 (15%). Where the ionised vacancy barely stays at its site, how far it settles depends on the search. ", "lab_check": "Nothing that this method gives for defects in this film has been checked against measurements. Against six measured amorphous oxides with Sn or Mg, HSE06's gaps were on average 31% too narrow, and HISS's and DD-PBE0's 12 and 15% off (root mean squares). What follows is of the same method in oxides of In, Ga and Zn alone. We found no measured thermodynamic level or formation energy of this defect in an amorphous film, so those and their trends with composition are unchecked. In crystalline ZnO, each method makes the vacancy deep, with no stable +1 charge, as is observed. Its filled level's depth there was 32% (1.0 eV) less than its absorption peak's energy in HSE06, which misses our bar of 0.8 eV, and 9 to 11% less in DD-PBE0 and HISS. With no bar set, 53 neutral vacancies' filled levels in amorphous InGaZnO₄ were compared with the mean optical depths of states in two sorts of transistor, which were put down to vacancies only by comparison with DFT. On average HSE06's were 17 and 31% too shallow, DD-PBE0's 36 and 13% too deep, and HISS's within 15%. HSE06's gap of amorphous InGaZnO₄ is 21% under measured ones, and DD-PBE0's and HISS's are 8 to 9% over.", "cell": {"atoms": "In22 Ga22 Mg22 O88", "side_Å": 12.36, "film's_density_g/cm³": 5.2}, "site": "cell 3, site 140 (InGaMg), an O that was chosen at random, apart from its cell's others", "that_O_in_the_perfect_film": {"its_metals_(and_how_many_O_each_has)": "Ga at 1.84 Å (4 O), Mg at 2.00 Å (5 O), In at 2.06 Å (6 O)", "Bader_charge_e": -1.39, "electron's_potential_energy_over_the_mean_at_O_eV": 0.09, "atoms_within_3.5_Å_xyz": "O 0.00 0.00 0.00; Ga 0.79 0.78 1.47; Mg 0.57 -1.36 -1.35; In -2.01 0.25 -0.39; O 2.48 -0.89 -0.94; O 0.86 -2.74 0.17; O -0.58 0.56 2.79; O -1.39 -2.21 -1.30; Ga -1.03 -2.71 0.50; O 1.19 2.54 1.02; O -1.51 2.54 -0.42; O -2.35 -1.58 1.04; Ga 0.28 2.99 -0.53; O 2.44 0.03 1.85; O -1.97 0.48 -2.54; O 0.39 2.42 -2.28; In 2.64 -1.90 0.94"}, "cell's_gap_eV": {"r²SCAN": 1.84, "HSE06": 2.85, "DD-PBE0": 4.04, "HISS": 3.78, "HSE06, relaxed": 2.89}, "calculated_static_permittivity_in_the_correction": 12.0, "charges": [{"charge": "+2", "starting_structures": "29, of which 5 went to another place or bonding", "film's_change": {"furthest_move": "O by 1.18 Å", "move_over_0.5_Å": "8 O, 1 Mg, 2 In and 3 Ga", "bonds_broken": "2 In–O, 1 Ga–O and 2 Mg–O", "bonds_made": "5 In–O, 2 Ga–O and 1 Mg–O"}, "atoms_within_3.5_Å_xyz": "In -2.17 0.10 -0.48; O 2.10 -0.65 -0.91; Ga 0.99 1.12 1.97; O -0.80 -2.03 -1.30; Mg 0.62 -0.99 -2.27; O -1.43 2.28 -0.41; Ga -0.74 -2.63 0.45; O -2.17 -1.54 0.96; O -0.54 0.62 2.81; O 0.87 -2.48 1.30; O 1.19 2.61 0.98; Ga 0.26 2.99 -0.57; O 2.50 0.18 2.01; O -2.02 0.40 -2.53; O 0.39 2.38 -2.27; In 2.74 -1.70 0.86", "formation_energy_eV": {"r²SCAN": 5.24, "HSE06": 5.61, "DD-PBE0": 6.73, "HISS": 6.85, "HSE06, relaxed": 5.68}, "of_which_the_images'_correction_in_r²SCAN_eV": 0.48, "a_lower_form_one_hop_away": {"hop": "the vacancy moves", "barrier_in_r²SCAN_eV": 0.4, "formation_energy_eV": {"r²SCAN": 4.78, "HSE06": 4.98, "DD-PBE0": 6.06, "HISS": 6.08, "HSE06, relaxed": 5.08}}}, {"charge": "+1", "starting_structures": "5", "trapped_electrons": {"of_the_highest_filled_level": "Ga with 3 O has 26% (and gains 0.42 e), In with 6 O has 14% (and gains 0.24 e)", "closest_of_those_metals": "Ga–In at 3.48 Å, against 3.40 in the perfect film"}, "film's_change": {"furthest_move": "Mg by 0.97 Å", "move_over_0.5_Å": "1 Mg, 7 O, 1 In and 1 Ga", "bonds_broken": "2 In–O, 1 Ga–O and 2 Mg–O", "bonds_made": "5 In–O, 2 Ga–O and 1 Mg–O"}, "trapped_electrons'_Kohn–Sham_level_eV": {"r²SCAN": -1.06, "HSE06": -1.55, "DD-PBE0": -2.57, "HISS": -2.07, "HSE06, relaxed": -1.54}, "formation_energy_eV": {"r²SCAN": 4.88, "HSE06": 5.08, "DD-PBE0": 5.73, "HISS": 6.04, "HSE06, relaxed": 5.13}, "of_which_the_images'_correction_in_r²SCAN_eV": 0.13}, {"charge": "0", "starting_structures": "38", "trapped_electrons": {"of_the_highest_filled_level": "Ga with 3 O has 22% (and gains 0.66 e), In with 5 O has 17% (and gains 0.58 e)", "closest_of_those_metals": "Ga–In at 2.94 Å, against 3.40 in the perfect film"}, "film's_change": {"furthest_move": "Ga by 0.25 Å"}, "atoms_within_3.5_Å_xyz": "Ga 0.63 0.70 1.30; In -1.78 0.28 -0.32; Mg 0.52 -1.47 -1.46; O 2.36 -0.85 -1.00; O 0.80 -2.68 0.16; O 1.14 2.50 0.97; O -0.61 0.55 2.80; O 2.33 0.03 1.76; O -1.38 -2.24 -1.31; Ga -1.07 -2.77 0.50; O -2.36 -1.61 1.06; O -1.52 2.61 -0.45; Ga 0.26 3.06 -0.55; O -1.91 0.47 -2.52; O 0.39 2.41 -2.26; In 2.61 -1.91 0.93", "trapped_electrons'_Kohn–Sham_level_eV": {"r²SCAN": -1.37, "HSE06": -1.97, "DD-PBE0": -3.0, "HISS": -2.52, "HSE06, relaxed": -2.02}, "formation_energy_eV": {"r²SCAN": 4.37, "HSE06": 4.15, "DD-PBE0": 4.25, "HISS": 4.59, "HSE06, relaxed": 4.15}, "a_lower_form_one_hop_away": {"hop": "the vacancy moves", "barrier_in_r²SCAN_eV": 1.91, "formation_energy_eV": {"r²SCAN": 3.78, "HSE06": 3.6, "DD-PBE0": 3.68, "HISS": 3.96, "HSE06, relaxed": 3.61}}}], "level_(+2/0)_from_the_conduction_edge_eV": {"r²SCAN": -0.43, "HSE06": -0.73, "DD-PBE0": -1.24, "HISS": -1.13, "HSE06, relaxed": -0.76}, "that_level_with_the_lower_forms_one_hop_away_eV": {"r²SCAN": -0.5, "HSE06": -0.69, "DD-PBE0": -1.19, "HISS": -1.06, "HSE06, relaxed": -0.73}, "stable_charge_at_the_conduction_edge,_before_any_hop": {"r²SCAN": "0", "HSE06": "0", "DD-PBE0": "0", "HISS": "0", "HSE06, relaxed": "0"}, "those_methods_agree_on_it": true, "levels_with_every_charge_at_the_chosen_site_eV": {"(+2/+1)": {"r²SCAN": -0.37, "HSE06": -0.52, "DD-PBE0": -1.0, "HISS": -0.8, "HSE06, relaxed": -0.55}, "(+1/0)": {"r²SCAN": -0.5, "HSE06": -0.93, "DD-PBE0": -1.48, "HISS": -1.45, "HSE06, relaxed": -0.97}}, "correlation_energy_U_there,_the_second_electron's_level_less_the_first's_eV": {"r²SCAN": -0.14, "HSE06": -0.41, "DD-PBE0": -0.48, "HISS": -0.65, "HSE06, relaxed": -0.42}, "notes": ["At charge +2, the film doesn't go back once the defect is undone, but in r²SCAN stays 0.14 eV over where it began."], "note_on_the_runs": "A run of rough relaxations has up to four, with the time of all and the steps of the longest.", "run_times": ["rough r²SCAN relaxations of a search, in our DFT code, 39 runs (153 to 154 atoms): 71 to 2,698 s each on 4 vCPUs (AMD EPYC, AMD EPYC 9755, Intel Xeon).", "relaxations with a learned potential, and not DFT, 2 runs (153 atoms): 6 to 13 s each on one shared H100.", "r²SCAN relaxation and single point, in our DFT code, 5 runs (153 to 154 atoms): 153 to 356 s each on 8 vCPUs (AMD EPYC, AMD EPYC 9755, Intel Xeon).", "single points in HSE06, DD-PBE0, HISS, with the search for lower states, in our DFT code, 4 runs (153 to 154 atoms): 36 to 138 s each on one H100.", "HSE06 relaxation and single point, in our DFT code, 4 runs (153 to 154 atoms): 21 to 52 s each on one H100.", "the molecule O₂ in each method, in our DFT code (2 atoms): 476 s on 8 vCPUs (Intel Xeon).", "r²SCAN force constants by finite differences, in our DFT code (154 atoms): 222 s on 8 vCPUs (AMD EPYC 9755).", "single points in r²SCAN, HSE06, DD-PBE0, HISS, with the search for lower states, in our DFT code (154 atoms): 2,891 s on 32 vCPUs (Intel Xeon).", "single points in HSE06, with the search for lower states, in our DFT code (154 atoms): 749 s on 32 vCPUs (AMD EPYC)."]}